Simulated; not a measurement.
{"material": "Ca₀.₅Pb₀.₅SnO₃/La₀.₅Y₀.₅GaO₃ on SrTiO₃(001)", "family": "junctions of perovskite oxides", "design": {"substrate": "SrTiO3", "face": "001", "first": "Ca0.5Pb0.5SnO3", "second": "La0.5Y0.5GaO3"}, "junction": "Ca₀.₅Pb₀.₅SnO₃/La₀.₅Y₀.₅GaO₃ on SrTiO₃(001)", "structure": "perovskite", "substrate": "SrTiO₃", "face": "(001)", "method": {"program": "dft", "version": "0.2.0 for most permittivities and relaxations of superlattices", "settings": "PAW at 520 eV. Each layer is relaxed in r²SCAN as a strained bulk crystal. Its band edges are those of a dielectric-dependent hybrid, which is PBE0 with its share of exact exchange set once to the inverse of the layer's electronic permittivity in r²SCAN. r²SCAN adds the shifts from a finer k-mesh and from spin–orbit coupling. The potentials at the atoms of an r²SCAN superlattice line up the two layers, whose middles are held while the interfaces relax, and the barriers are the mean of its two interfaces'."}, "check_against_measurements": {"summary": "The barrier for holes was compared with five measured junctions (Schafranek et al., 2011; Treske et al., 2015; Baniecki et al., 2017; Kim et al., 2019; Hoffmann et al., 2026), which are too few for a verdict. Two of the five are photoemission values that their authors think 0.3 and 0.4 eV too small, and two more junctions were left out since laboratories disagree. Its mean error was 0.58 eV in a value, more than the measured values' mean size of 0.34 eV, and 0.43 eV in a change between two junctions, which beats predicting no change (0.73 eV) only through one of the five. Two barriers calculated as 1.1 eV were measured as 0.16 and 0.30 eV, and one calculated as −0.54 eV as 0.15 eV. HSE06, which hadn't been chosen beforehand, did better on the same five, with 0.37 eV in a value and 0.16 eV in a change. The barrier for electrons did worse than predicting no change, with a mean error of 1.2 eV on six junctions, whose values were derived from valence offsets and gaps, or from tunnelling fits that their authors call underestimates (Kim et al., 2017 and 2019; Cho et al., 2021). Alloys and the gaps are unchecked.", "properties": {"barrier for holes": {"bar": "missed, with too few cases, an error in a change of 0.43 eV, against a bar of 0.35 and 0.73 for predicting no change, and an error in a value of 0.58 eV, against a bar of 0.17", "least_change_taken_as_resolved": "0.75 eV"}}, "failed": {"barrier for electrons": "an error in a change of 0.83 eV, against a bar of 0.13 and 0.27 for predicting no change"}}, "warnings": "An alloy is one small ordered cell, the interfaces are undoped, and the atoms don't vibrate. Whether a layer could be grown, or would relax its strain, separate or take another structure, is untested. Each bulk layer keeps a centre of inversion, so a ferroelectric is calculated unpolarised. The superlattice's free planes can polarise. In five junctions with a titanate, barring their moves in the plane changed the r²SCAN line-up by up to 0.05 eV. Relaxed in the DFT code's r²SCAN, eleven alloys' lattice constants lay from 0.1% below to 0.8% above the interpolated ones, so an alloy's strains can be out by that much. Two B cations in equal amounts are in rock-salt order, whose gap may be far from a random alloy's. The layers share an AO plane at one interface and a BO₂ plane at the other, and the barriers are the mean of the two. Those planes leave no charge even where the cations' valences differ, so any electron gas is left out.", "definitions": "The barrier for electrons is the second layer's conduction edge less the first's, and that for holes is the first's valence edge less the second's. Of the four methods, the last is the result, and the only one that the check against measurements speaks of. The substrate only sets the lattice in the plane. Strain is positive under tension, against a lattice that in an alloy is interpolated linearly between calculated ones.", "barriers_from_the_first_layer_into_the_second_eV": {"r²SCAN": {"electrons": 1.145, "holes": 0.823}, "HSE06": {"electrons": 1.232, "holes": 1.102}, "dielectric-dependent hybrid": {"electrons": 1.249, "holes": 1.15}, "that hybrid with spin–orbit coupling": {"electrons": 1.26, "holes": 1.154}}, "calculated_alignment": "straddling (type I)", "layers": [{"material": "Ca₀.₅Pb₀.₅SnO₃", "is_an_ordered_model_of_an_alloy": true, "strains_along_the_cell_vectors_in_the_plane_percent": [-2.68, -2.68], "principal_strains_in_the_plane_percent": [-2.68, -2.68], "strain_along_the_growth_percent": 2.73, "mean_bonds_A": {"Sn–O": 2.05}, "mean_B_O_B_angles_degrees": {"in the plane": 150.2, "across the plane": 156.4}, "electronic_permittivity_r2scan": 4.67, "share_of_exact_exchange": 0.214, "orbitals_of_the_edges_r2scan": {"valence": {"O 2s": 0.007, "O 2p": 0.673, "Sn 5p": 0.01, "Pb 6s": 0.303, "Pb 6p": 0.006}, "conduction": {"O 2s": 0.153, "O 2p": 0.256, "Sn 5s": 0.509, "Ca 4s": 0.026, "Pb 6s": 0.05}}, "gap_eV": {"r²SCAN": 2.443, "HSE06": 3.106, "dielectric-dependent hybrid": 3.533, "that hybrid with spin–orbit coupling": 3.514}, "structure_before_relaxing_A": {"symbols": ["O", "O", "O", "O", "O", "O", "O", "O", "O", "O", "O", "O", "Sn", "Sn", "Sn", "Sn", "Ca", "Pb", "Ca", "Pb"], "cell": [[5.524, 0.0, 0.0], [0.0, 5.524, 0.0], [0.0, 0.0, 8.158804]], "positions": [[1.2429, 1.5191, -0.203972], [4.0049, 1.2429, 0.203972], [1.5191, 4.2811, -0.203972], [4.2811, 4.0049, 0.203972], [0.276197, 0.0, 2.039701], [2.485803, 2.762, 2.039701], [1.2429, 1.5191, 4.283374], [4.0049, 1.2429, 3.87543], [1.5191, 4.2811, 4.283374], [4.2811, 4.0049, 3.87543], [-0.276197, 0.0, 6.119103], [3.038197, 2.762, 6.119103], [0.0, 0.0, 0.0], [2.762, 2.762, 0.0], [0.0, 0.0, 4.079402], [2.762, 2.762, 4.079402], [2.762, 0.0, 2.039701], [0.0, 2.762, 2.039701], [2.762, 0.0, 6.119103], [0.0, 2.762, 6.119103]]}, "structure_after_relaxing_A": {"symbols": ["O", "O", "O", "O", "O", "O", "O", "O", "O", "O", "O", "O", "Sn", "Sn", "Sn", "Sn", "Ca", "Pb", "Ca", "Pb"], "cell": [[5.524, 0.0, 0.0], [0.0, 5.524, 0.0], [0.0, 0.0, 8.246404]], "positions": [[1.119544, 1.637755, 7.959449], [3.819202, 1.064429, 0.355692], [1.704798, 4.459571, 7.890712], [4.404456, 3.886245, 0.286954], [0.461019, -0.030329, 2.061601], [2.415199, 2.960465, 2.061601], [1.119544, 1.637755, 4.410156], [3.819202, 1.064429, 3.76751], [1.704798, 4.459571, 4.478894], [4.404456, 3.886245, 3.836248], [5.062981, 0.030329, 6.184803], [3.108801, 2.563535, 6.184803], [-0.0, -0.0, 0.0], [2.762, 2.762, 0.0], [-0.0, -0.0, 4.123202], [2.762, 2.762, 4.123202], [2.797158, -0.202696, 2.061601], [-0.016722, 2.631169, 2.061601], [2.726842, 0.202696, 6.184803], [0.016722, 2.892831, 6.184803]]}}, {"material": "La₀.₅Y₀.₅GaO₃", "is_an_ordered_model_of_an_alloy": true, "strains_along_the_cell_vectors_in_the_plane_percent": [1.53, 1.53], "principal_strains_in_the_plane_percent": [1.53, 1.53], "strain_along_the_growth_percent": -1.16, "mean_bonds_A": {"Ga–O": 1.998}, "mean_B_O_B_angles_degrees": {"in the plane": 152.4, "across the plane": 149.5}, "electronic_permittivity_r2scan": 4.43, "share_of_exact_exchange": 0.226, "orbitals_of_the_edges_r2scan": {"valence": {"O 2p": 0.93, "Ga 3d": 0.005, "La 5p": 0.017, "La 5d": 0.034, "La 4f": 0.006}, "conduction": {"O 2s": 0.274, "O 2p": 0.128, "Ga 4s": 0.449, "La 5s": 0.009, "La 6s": 0.072, "La 4f": 0.005, "Y 5s": 0.052, "Y 4d": 0.006}}, "gap_eV": {"r²SCAN": 4.411, "HSE06": 5.44, "dielectric-dependent hybrid": 5.931, "that hybrid with spin–orbit coupling": 5.928}, "structure_before_relaxing_A": {"symbols": ["O", "O", "O", "O", "O", "O", "O", "O", "O", "O", "O", "O", "Ga", "Ga", "Ga", "Ga", "La", "Y", "La", "Y"], "cell": [[5.524, 0.0, 0.0], [0.0, 5.524, 0.0], [0.0, 0.0, 7.625418]], "positions": [[1.2429, 1.5191, -0.190629], [4.0049, 1.2429, 0.190629], [1.5191, 4.2811, -0.190629], [4.2811, 4.0049, 0.190629], [0.276209, 0.0, 1.906355], [2.485791, 2.762, 1.906355], [1.2429, 1.5191, 4.003338], [4.0049, 1.2429, 3.62208], [1.5191, 4.2811, 4.003338], [4.2811, 4.0049, 3.62208], [-0.276209, 0.0, 5.719064], [3.038209, 2.762, 5.719064], [0.0, 0.0, 0.0], [2.762, 2.762, 0.0], [0.0, 0.0, 3.812709], [2.762, 2.762, 3.812709], [2.762, 0.0, 1.906355], [0.0, 2.762, 1.906355], [2.762, 0.0, 5.719064], [0.0, 2.762, 5.719064]]}, "structure_after_relaxing_A": {"symbols": ["O", "O", "O", "O", "O", "O", "O", "O", "O", "O", "O", "O", "Ga", "Ga", "Ga", "Ga", "La", "Y", "La", "Y"], "cell": [[5.524, 0.0, 0.0], [0.0, 5.524, 0.0], [0.0, 0.0, 7.605516]], "positions": [[1.12423, 1.641312, 7.224659], [3.945037, 1.183939, 0.330464], [1.578963, 4.340061, 7.275052], [4.39977, 3.882688, 0.380857], [0.427728, 0.210211, 1.901379], [2.205933, 2.818322, 1.901379], [1.12423, 1.641312, 4.183615], [3.945037, 1.183939, 3.472294], [1.578963, 4.340061, 4.133222], [4.39977, 3.882688, 3.421901], [5.096272, -0.210211, 5.704137], [3.318067, 2.705678, 5.704137], [0.0, 0.0, -0.0], [2.762, 2.762, -0.0], [0.0, 0.0, 3.802758], [2.762, 2.762, 3.802758], [2.80163, -0.22355, 1.901379], [-0.064001, 2.479912, 1.901379], [2.72237, 0.22355, 5.704137], [0.064001, 3.044088, 5.704137]]}}], "superlattice": {"thicknesses_A": {"Ca₀.₅Pb₀.₅SnO₃": 22.7, "La₀.₅Y₀.₅GaO₃": 24.7}, "atoms_held": [1, 3, 6, 8, 11, 14, 17, 20, 23, 26, 29, 31, 34, 36, 39, 42, 45, 48, 51, 53, 56, 59, 63, 66, 70, 73, 76, 79, 82, 85, 89, 92, 95, 98, 102, 105, 108, 111, 115, 118], "structure_before_relaxing_A": {"symbols": ["O", "O", "O", "O", "O", "O", "O", "O", "O", "O", "O", "O", "O", "O", "O", "O", "O", "O", "O", "O", "O", "O", "O", "O", "O", "O", "O", "O", "O", "O", "O", "O", "O", "Sn", "Sn", "Sn", "Sn", "Sn", "Sn", "Sn", "Sn", "Sn", "Sn", "Sn", "Ca", "Ca", "Ca", "Pb", "Pb", "Pb", "Ca", "Ca", "Pb", "Pb", "Pb", "O", "O", "O", "O", "O", "O", "O", "O", "O", "O", "O", "O", "O", "O", "O", "O", "O", "O", "O", "O", "O", "O", "O", "O", "O", "O", "O", "O", "O", "O", "O", "O", "O", "O", "O", "O", "O", "O", "O", "Ga", "Ga", "Ga", "Ga", "Ga", "Ga", "Ga", "Ga", "Ga", "Ga", "Ga", "Ga", "Ga", "La", "La", "La", "Y", "Y", "Y", "La", "La", "La", "La", "Y", "Y", "Y"], "cell": [[5.524, 0.0, 0.0], [0.0, 5.524, 0.0], [0.0, 0.0, 47.395538]], "positions": [[1.119544, 1.637755, 47.108583], [1.119544, 1.637755, 7.959449], [1.119544, 1.637755, 16.205853], [3.819202, 1.064429, 8.602096], [3.819202, 1.064429, 16.8485], [1.704798, 4.459571, 47.039846], [1.704798, 4.459571, 7.890712], [1.704798, 4.459571, 16.137116], [4.404456, 3.886245, 8.533358], [4.404456, 3.886245, 16.779762], [0.461019, 5.493671, 2.061601], [0.461019, 5.493671, 10.308005], [0.461019, 5.493671, 18.554409], [2.415199, 2.960465, 2.061601], [2.415199, 2.960465, 10.308005], [2.415199, 2.960465, 18.554409], [1.119544, 1.637755, 4.410156], [1.119544, 1.637755, 12.65656], [1.119544, 1.637755, 20.902964], [3.819202, 1.064429, 3.76751], [3.819202, 1.064429, 12.013914], [3.819202, 1.064429, 20.260318], [1.704798, 4.459571, 4.478894], [1.704798, 4.459571, 12.725298], [1.704798, 4.459571, 20.971702], [4.404456, 3.886245, 3.836248], [4.404456, 3.886245, 12.082652], [4.404456, 3.886245, 20.329056], [5.062981, 0.030329, 6.184803], [5.062981, 0.030329, 14.431207], [3.108801, 2.563535, 6.184803], [3.108801, 2.563535, 14.431207], [3.108801, 2.563535, 22.677611], [0.0, 0.0, 0.0], [0.0, 0.0, 8.246404], [0.0, 0.0, 16.492808], [2.762, 2.762, 8.246404], [2.762, 2.762, 16.492808], [0.0, 0.0, 4.123202], [0.0, 0.0, 12.369606], [0.0, 0.0, 20.61601], [2.762, 2.762, 4.123202], [2.762, 2.762, 12.369606], [2.762, 2.762, 20.61601], [2.797158, 5.321304, 2.061601], [2.797158, 5.321304, 10.308005], [2.797158, 5.321304, 18.554409], [5.507278, 2.631169, 2.061601], [5.507278, 2.631169, 10.308005], [5.507278, 2.631169, 18.554409], [2.726842, 0.202696, 6.184803], [2.726842, 0.202696, 14.431207], [0.016722, 2.892831, 6.184803], [0.016722, 2.892831, 14.431207], [0.016722, 2.892831, 22.677611], [1.12423, 1.641312, 24.198133], [1.12423, 1.641312, 31.803649], [1.12423, 1.641312, 39.409165], [3.945037, 1.183939, 24.909454], [3.945037, 1.183939, 32.51497], [3.945037, 1.183939, 40.120486], [3.945037, 1.183939, 0.330464], [1.578963, 4.340061, 24.248526], [1.578963, 4.340061, 31.854042], [1.578963, 4.340061, 39.459558], [4.39977, 3.882688, 24.959847], [4.39977, 3.882688, 32.565363], [4.39977, 3.882688, 40.170879], [4.39977, 3.882688, 0.380857], [0.427728, 0.210211, 26.480369], [0.427728, 0.210211, 34.085885], [0.427728, 0.210211, 41.691401], [2.205933, 2.818322, 26.480369], [2.205933, 2.818322, 34.085885], [2.205933, 2.818322, 41.691401], [1.12423, 1.641312, 28.762605], [1.12423, 1.641312, 36.368121], [1.12423, 1.641312, 43.973637], [3.945037, 1.183939, 28.051284], [3.945037, 1.183939, 35.6568], [3.945037, 1.183939, 43.262316], [1.578963, 4.340061, 28.712212], [1.578963, 4.340061, 36.317728], [1.578963, 4.340061, 43.923244], [4.39977, 3.882688, 28.000891], [4.39977, 3.882688, 35.606407], [4.39977, 3.882688, 43.211923], [5.096272, 5.313789, 22.677611], [5.096272, 5.313789, 30.283127], [5.096272, 5.313789, 37.888643], [5.096272, 5.313789, 45.494159], [3.318067, 2.705678, 30.283127], [3.318067, 2.705678, 37.888643], [3.318067, 2.705678, 45.494159], [0.0, 0.0, 24.57899], [0.0, 0.0, 32.184506], [0.0, 0.0, 39.790022], [2.762, 2.762, 24.57899], [2.762, 2.762, 32.184506], [2.762, 2.762, 39.790022], [2.762, 2.762, 0.0], [0.0, 0.0, 28.381748], [0.0, 0.0, 35.987264], [0.0, 0.0, 43.59278], [2.762, 2.762, 28.381748], [2.762, 2.762, 35.987264], [2.762, 2.762, 43.59278], [2.80163, 5.30045, 26.480369], [2.80163, 5.30045, 34.085885], [2.80163, 5.30045, 41.691401], [5.459999, 2.479912, 26.480369], [5.459999, 2.479912, 34.085885], [5.459999, 2.479912, 41.691401], [2.72237, 0.22355, 22.677611], [2.72237, 0.22355, 30.283127], [2.72237, 0.22355, 37.888643], [2.72237, 0.22355, 45.494159], [0.064001, 3.044088, 30.283127], [0.064001, 3.044088, 37.888643], [0.064001, 3.044088, 45.494159]]}, "structure_after_relaxing_A": {"symbols": ["O", "O", "O", "O", "O", "O", "O", "O", "O", "O", "O", "O", "O", "O", "O", "O", "O", "O", "O", "O", "O", "O", "O", "O", "O", "O", "O", "O", "O", "O", "O", "O", "O", "Sn", "Sn", "Sn", "Sn", "Sn", "Sn", "Sn", "Sn", "Sn", "Sn", "Sn", "Ca", "Ca", "Ca", "Pb", "Pb", "Pb", "Ca", "Ca", "Pb", "Pb", "Pb", "O", "O", "O", "O", "O", "O", "O", "O", "O", "O", "O", "O", "O", "O", "O", "O", "O", "O", "O", "O", "O", "O", "O", "O", "O", "O", "O", "O", "O", "O", "O", "O", "O", "O", "O", "O", "O", "O", "O", "Ga", "Ga", "Ga", "Ga", "Ga", "Ga", "Ga", "Ga", "Ga", "Ga", "Ga", "Ga", "Ga", "La", "La", "La", "Y", "Y", "Y", "La", "La", "La", "La", "Y", "Y", "Y"], "cell": [[5.524, 0.0, 0.0], [0.0, 5.524, 0.0], [0.0, 0.0, 47.395538]], "positions": [[1.123567, 1.64432, 47.000421], [1.119544, 1.637755, 7.959449], [1.122438, 1.633777, 16.184766], [3.819202, 1.064429, 8.602096], [3.824855, 1.061306, 16.836465], [1.537186, 4.270841, 47.055018], [1.704798, 4.459571, 7.890712], [1.708627, 4.455199, 16.12859], [4.404456, 3.886245, 8.533358], [4.404952, 3.884774, 16.779844], [0.483874, 5.480057, 2.098493], [0.461019, 5.493671, 10.308005], [0.473888, 5.50244, 18.519177], [2.400654, 2.947061, 2.056132], [2.415199, 2.960465, 10.308005], [2.405578, 2.932346, 18.522666], [1.127357, 1.628887, 4.442722], [1.119544, 1.637755, 12.65656], [1.167019, 1.59057, 20.918923], [3.820968, 1.05759, 3.788097], [3.819202, 1.064429, 12.013914], [3.825316, 1.060124, 20.256111], [1.702898, 4.456258, 4.480159], [1.704798, 4.459571, 12.725298], [1.698981, 4.4486, 20.859535], [4.400175, 3.898085, 3.808554], [4.404456, 3.886245, 12.082652], [4.365506, 3.924349, 20.231671], [5.055942, 0.027206, 6.195615], [5.062981, 0.030329, 14.431207], [3.112181, 2.571836, 6.181997], [3.108801, 2.563535, 14.431207], [3.084419, 2.678918, 22.626061], [-0.030172, 0.033075, 0.122719], [0.0, 0.0, 8.246404], [0.003766, -0.002035, 16.47662], [2.762, 2.762, 8.246404], [2.764442, 2.754954, 16.477635], [-0.001309, 0.008012, 4.151665], [0.0, 0.0, 12.369606], [0.004072, -0.008867, 20.561227], [2.758373, 2.755005, 4.104932], [2.762, 2.762, 12.369606], [2.768933, 2.757787, 20.572476], [2.811904, 5.285451, 2.112055], [2.797158, 5.321304, 10.308005], [2.807323, 5.302025, 18.532093], [5.509002, 2.699531, 2.020732], [5.507278, 2.631169, 10.308005], [5.510109, 2.633135, 18.527503], [2.721591, 0.209867, 6.180192], [2.726842, 0.202696, 14.431207], [0.016334, 2.892556, 6.187691], [0.016722, 2.892831, 14.431207], [0.027316, 2.826018, 22.81671], [1.267042, 1.496816, 24.369318], [1.12423, 1.641312, 31.803649], [1.121409, 1.642553, 39.412192], [4.020222, 1.235618, 24.90491], [3.945037, 1.183939, 32.51497], [3.944126, 1.179386, 40.119633], [3.746201, 1.067157, 0.379765], [1.627808, 4.356738, 24.348944], [1.578963, 4.340061, 31.854042], [1.579271, 4.337776, 39.459433], [4.367275, 3.926063, 24.983431], [4.39977, 3.882688, 32.565363], [4.400245, 3.879971, 40.173101], [4.341166, 3.879813, 0.265922], [0.400218, 0.186171, 26.532136], [0.427728, 0.210211, 34.085885], [0.431686, 0.203317, 41.681878], [2.220571, 2.824805, 26.525538], [2.205933, 2.818322, 34.085885], [2.211354, 2.816817, 41.693583], [1.113847, 1.65048, 28.769833], [1.12423, 1.641312, 36.368121], [1.124585, 1.631744, 43.960983], [3.94154, 1.190545, 28.076328], [3.945037, 1.183939, 35.6568], [3.950355, 1.17732, 43.249248], [1.579546, 4.345788, 28.735532], [1.578963, 4.340061, 36.317728], [1.576578, 4.330342, 43.923382], [4.401674, 3.878257, 28.033862], [4.39977, 3.882688, 35.606407], [4.412461, 3.871, 43.230498], [5.135792, 5.522237, 22.627554], [5.09161, 5.316339, 30.297279], [5.096272, 5.313789, 37.888643], [5.101293, 5.34608, 45.471068], [3.31649, 2.706774, 30.297818], [3.318067, 2.705678, 37.888643], [3.309018, 2.661567, 45.505438], [0.018, -0.042429, 24.61427], [0.0, 0.0, 32.184506], [3.1e-05, -0.002347, 39.784637], [2.758501, 2.753832, 24.63007], [2.762, 2.762, 32.184506], [2.762705, 2.758859, 39.789853], [2.762395, 2.759266, 0.100901], [-0.009078, -0.007815, 28.40773], [0.0, 0.0, 35.987264], [0.005776, 0.004064, 43.571298], [2.765401, 2.778581, 28.406268], [2.762, 2.762, 35.987264], [2.763378, 2.745049, 43.604012], [2.784965, 5.340974, 26.4899], [2.80163, 5.30045, 34.085885], [2.804107, 5.291552, 41.693105], [5.469848, 2.467457, 26.53915], [5.459999, 2.479912, 34.085885], [5.464485, 2.475632, 41.682123], [2.725048, 0.161169, 22.708555], [2.719862, 0.229942, 30.289524], [2.72237, 0.22355, 37.888643], [2.714807, 0.205481, 45.517226], [0.060993, 3.046059, 30.293536], [0.064001, 3.044088, 37.888643], [0.045544, 3.049512, 45.446736]]}}, "run_times": ["r²SCAN relaxation of a strained layer in the DFT code, 4 runs (20 atoms): 33 to 55 s each on 16 vCPUs (AMD EPYC, Intel Xeon).", "r²SCAN bands and permittivity of a strained layer in the DFT code, 2 runs (20 atoms): 67 to 170 s each on 16 vCPUs (AMD EPYC, Intel Xeon).", "r²SCAN, HSE06, dielectric-dependent hybrid and spin–orbit levels of a strained layer in the DFT code, 2 runs (20 atoms): 206 to 218 s each on 16 vCPUs (AMD EPYC, Intel Xeon).", "r²SCAN relaxation of the superlattice (120 atoms): 240 s on 16 vCPUs (Intel Xeon)."]}